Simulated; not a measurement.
{"fragment": "SiH3SiH2SiH2", "formula": "Si3H7", "covered_by": "Si*, 14 in the cell, or 13.4 a nm²", "face": "δ-Ni₂Si(100)", "about": "Part of a network of reactions for the thermal atomic layer deposition of Ni2Si on itself. The slab was cut from the crystal at rev-vdW-DF2's lattice (a = 5.016, b = 3.715, c = 7.040 Å), and is 6.9 Å thick, with its lowest 44% of atoms held and Ni outermost. In rev-vdW-DF2 it had the lowest surface energy, by only 1 to 3%, of 57 endings of 9 low-index faces that aren't polar, each in its smallest cell, at chemical potentials midway between those of the film's equilibria with its two neighbouring solids. In rev-vdW-DF2's tests of this slab with Cl, CO and an adatom, a finer k-mesh than the energies' moved an energy of adsorption by up to 0.007 eV (0.5%), a wider cell (where the site was the same) by 0.009 eV (0.7%), and more held layers by 0.07 eV (5.0%), where the percentages are of those energies' mean size. The film is taken to be this form of the crystal, though it may grow in another, or be amorphous.", "method": "Plane-wave PAW DFT in our DFT code. rev-vdW-DF2 made the structures and vibrations, from starts that learned potentials proposed, and r²SCAN+rVV10, optB88-vdW and RPBE are single points on those structures. optB88-vdW is close kin to rev-vdW-DF2, so their agreement shows little. RPBE has no dispersion, so it binds large fragments too weakly, to the slab and to each other. A star marks what is adsorbed. Energies are electronic, with no zero-point energy unless they say so. PET-MAD ran with D3 dispersion. The slab is Ni48Si24, with its lowest 32 atoms held, in a cell of 1.05 nm² by 27.5 Å, with a dipole correction. Its k-mesh is 2×2 shifted for structures and 3×3 for energies, which are extrapolated from a Gaussian smearing of 0.2 eV. Each energy had a search for lower electronic states. rev-vdW-DF2's also tested for a magnet, and the other methods have spin only where it found one. In a bond or a structure the slab's atoms are marked (s) and the layer's (l), and z is from the slab's highest atom under the layer alone. Atoms count as bonded within 1.22 times the sum of their covalent radii plus 0.1 Å, and hollows of different stacking aren't told apart. Wavenumbers are with the slab held still, so by the reduced mass the stretch of a bond to one of its atoms is too low, by up to about half where that atom is much the lighter. The layer is held still too, so the stretch of a heavy atom's bond to one of its light atoms can be several times too low. The layer serves as the surface. Its atoms stay near their places in the lowest arrangement found in which all touch the slab, and none of the slab's moves by over about 1.8 Å. Each energy is taken against that layer alone. Whatever the equation names is added to the whole layer. Whether such a layer would form, or last at a process's temperature, isn't tested here.", "the_layer_alone_in_rev-vdW-DF2": {"copies_by_their_bonds": {"Si to 2 Ni": 4, "Si to 3 Ni and 2 Si": 4, "Si to 2 Ni and 1 Si": 2, "Si to 3 Ni and 1 Si": 2, "Si to 1 Ni": 2}, "contacts_of_bonding_length_between_copies": {"Si–Si": 18}}, "known_errors": ["Against 9 binding energies of H, O and small molecules on Ru, Rh and Ir, derived from measurements, the mean absolute error was 0.33 eV (29% of the mean size) in rev-vdW-DF2, 0.49 (43%) in r²SCAN+rVV10, 0.33 (29%) in optB88-vdW and 0.29 (25%) in RPBE. In rev-vdW-DF2, all of them were too strong. RPBE's error is mostly that of NH₃ and two alkanes, which it binds too weakly or not at all. In rev-vdW-DF2, 7 differences between them of over 0.2 eV (0.61 on average) were 25% off, and 100% had the right sign. So rev-vdW-DF2 missed our pass mark (0.2 eV and 25%, with differences under 50% off and 85% right in sign). Trends between faces are barely tested. No measured case had a halogen, a precursor or a large ligand, or was on Mo or a compound.", "That check is of clean faces. Among spectators only two values were checked, water's binding among O on Ru and CO's barrier to burning among O on Rh (with 0.44 of a layer, against the measured 0.5), and the mean absolute error was 0.18 eV (20% of the mean size) in rev-vdW-DF2, 0.33 (37%) in r²SCAN+rVV10, 0.18 (21%) in optB88-vdW and 0.27 (30%) in RPBE. These are too few for a pass.", "A lower arrangement may exist. A fragment that is no step's reactant has seldom had such a start.", "Of 161 random states and tops on covered faces, a search twice as long from another seed found one lower by over 0.1 eV for 29 (18%), by 1.12 eV at most, and only a higher one for 25. It found one for 1 of the 2 that had none.", "In 14 random cases with no spin in the narrower cells, VASP's r²SCAN+rVV10 gave the saddles' heights over their two ends within 0.008 eV of this program's on average (1.0% of their mean size), and 0.04 eV at worst."], "search": "The learned potential PET-MAD relaxed 112 starts, and then 64 changes to the lowest. Another learned potential relaxed the lowest again, with more starts. DFT relaxed 5 of the proposed structures.", "reaction": "3 SiH4(g) → SiH3SiH2SiH2* + 2.5 H2(g)", "its_energy_eV": {"covered": {"rev-vdW-DF2": -1.13, "r²SCAN+rVV10": -1.33, "optB88-vdW": -1.12, "RPBE": -0.22, "range": "1.11 eV, 117% of their mean size (0.21 eV without RPBE)", "signs": "agree"}, "clean": {"rev-vdW-DF2": -3.74, "r²SCAN+rVV10": -4.16, "optB88-vdW": -3.29, "RPBE": -2.49}}, "rise_from_the_clean_face_eV": {"rev-vdW-DF2": 2.62, "r²SCAN+rVV10": 2.83, "optB88-vdW": 2.17, "RPBE": 2.26, "range": "0.66 eV, 27% of their mean size (0.66 eV without RPBE)", "signs": "agree"}, "in_rev-vdW-DF2": {"bonded": "Si to 1 Si", "bonded_on_the_clean_face": "Si to 3 Ni and 2 Si; H to 1 Ni (×4); Si to 2 Ni (×2)", "bonds_to_the_slab_Å": {"Si1–Si(l)": [2.35]}, "own_bonds_Å": {"Si1–H2": 1.5, "Si1–H3": 1.5, "Si1–Si4": 2.36, "Si4–H5": 1.5, "Si4–H6": 1.5, "Si4–Si7": 2.34, "Si7–H8": 1.49, "Si7–H9": 1.5, "Si7–H10": 1.5}, "bader_charge_e": 0.06, "bader_charges_e": {"Si1": 1.33, "Si4": 1.26, "Si7": 1.95}, "work_function_eV": {"the_layer_alone": 4.92, "with_it": 4.61}, "wavenumbers_cm-1": "41 47 57 70 96 111 140 274 330 369 390 440 478 491 589 618 655 699 838 877 892 900 909 2093 2111 2122 2125 2131 2146 2157", "structure_Å": "Si1 0.00 0.00 3.76; H2 -0.79 1.26 3.94; H3 -0.74 -1.12 4.42; Si4 2.17 0.24 4.65; H5 2.22 -0.22 6.07; H6 3.11 -0.62 3.85; Si7 2.77 2.50 4.49; H8 4.21 2.75 4.79; H9 1.92 3.29 5.43; H10 2.48 2.97 3.10; Si(l) 0.27 -0.65 1.52"}, "doubts": ["Some of these results are doubtful; see the notes after them."], "notes_on_the_results": {"doubts": ["SiH3SiH2SiH2* moves an atom of the slab or the layer by 0.84 Å, so it doesn't simply lie on the face as that was cut."]}, "run_times": ["a search for a fragment's layers with the learned potential PET-MAD (97 atoms): 3,870 s on 16 vCPUs (AMD EPYC).", "anneals by molecular dynamics, and relaxations with a learned potential, and not DFT (86 atoms): 100 s on one shared H100.", "relaxations with a learned potential, and not DFT, 2 runs (86 to 96 atoms): 1 to 23 s each on one shared H100.", "rev-vdW-DF2 relaxation of a slab in our DFT code, 10 runs (86 to 96 atoms): 51 to 314 s each on 16 vCPUs (AMD EPYC, Intel Xeon).", "rev-vdW-DF2 single point on a slab in our DFT code, with a search for lower electronic states, 4 runs (86 to 96 atoms): 29 to 311 s each on 16 vCPUs (AMD EPYC).", "a search for a fragment's poses with the learned potential PET-MAD (96 atoms): 782 s on 16 vCPUs (Intel Xeon).", "r²SCAN+rVV10 single point on a slab in our DFT code, with a search for lower electronic states, 2 runs (86 to 96 atoms): 119 to 289 s each on 16 vCPUs (AMD EPYC).", "optB88-vdW single point on a slab in our DFT code, with a search for lower electronic states, 2 runs (86 to 96 atoms): 46 to 109 s each on 16 vCPUs (AMD EPYC, Intel Xeon).", "RPBE single point on a slab in our DFT code, with a search for lower electronic states, 2 runs (86 to 96 atoms): 53 to 68 s each on 16 vCPUs (AMD EPYC, Intel Xeon).", "rev-vdW-DF2 force constants of an adsorbate by finite differences in our DFT code, 2 runs (96 atoms): 349 to 1,390 s each on 16 vCPUs (AMD EPYC, Intel Xeon)."]}